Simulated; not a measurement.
{"formula": "Ca3Ir2As4", "space_group": "C2/m", "property": "orbital make-up of the electronic states", "method": {"name": "r²SCAN, with Löwdin's projections of the states", "program": "our DFT code", "known_error": "In our tests on 61 crystals, our DFT code and VASP agreed within 0.05 eV on a centre and 1 point on a share nine times in ten, but another choice of orbitals often changes a share by 10 to 60% of itself, and typically moves a centre by 0.1 eV, or by 0.3 for an early metal's d and 0.7 for a metal's p."}, "notes": ["Our DFT code projects the states on free atoms' orbitals, made orthogonal by Löwdin's method, and our own script averages over energy, so counts and shares are approximate.", "A shell's centre is the mean energy of the middle 80% of its filled states, over all its element's atoms, and its marks are the means around their 10% and 90% points. Its count includes its share of the bonds, so a formally empty shell has one too.", "Energies are from the Fermi level, and states are counted down to −12 eV, or −17 for As 4s and As 4p. A shell may have gaps between its marks, so its centre is a mean and needn't be a level. Weight in a distant band can pull a mark far out, and the centre too.", "Densities of states are of both spins, and are converged to about 5%, except beside narrow peaks and in dips. Those at the Fermi level are averaged over about 0.1 eV, so beside a steep edge they take in its tail.", "The rest of the states lies in shells that aren't named, such as most elements' outer s, or in no orbital, as between the atoms. Most metals' empty p shells aren't projected on, so their neighbours' counts and shares take in part of that weight.", "The empty d shell of Ca is projected on for the shares, and not for the counts.", "The d shell of Ca is wide enough to take in part of the neighbours' states, so its weight at the Fermi level can be too high.", "These states are calculated without spin–orbit coupling, which would split Ir 5d."], "values": {"filled_shells": {"Ir 5d": {"electrons_per_atom": 8.0, "centre_eV": -3.43, "lower_mark_eV": -5.7, "upper_mark_eV": -1.1}, "As 4s": {"electrons_per_atom": 1.8, "centre_eV": -11.44, "lower_mark_eV": -12.8, "upper_mark_eV": -6.5}, "As 4p": {"electrons_per_atom": 4.0, "centre_eV": -3.5, "lower_mark_eV": -6.0, "upper_mark_eV": -0.9}}, "states_at_the_fermi_level_per_eV_per_atom": 0.39, "mean_states_per_eV_per_atom_in_ranges_from_the_fermi_level": {"−1.5 to 0 eV": 0.47, "−0.3 to 0 eV": 0.33, "0 to 0.3 eV": 0.45, "0 to 1.5 eV": 0.5}, "shares_at_the_fermi_level_percent": {"As 4p": 44, "Ir 5d": 30, "Ca 3d": 17, "As 4s": 2, "the rest": 7}, "states_at_the_fermi_level_per_eV_per_atom_of_its_element": {"Ca 3d": 0.2, "Ir 5d": 0.53, "As 4s": 0.02, "As 4p": 0.38}}, "structure": {"cell": {"a": 11.388, "b": 4.265, "c": 8.623, "beta": 113.78}, "sites": [["Ca", "2a", 0, 0, 0], ["Ca", "4i", 0.3751, 0, 0.2863], ["Ir", "4i", 0.3085, 0, 0.6223], ["As", "4i", 0.0942, 0, 0.3905], ["As", "4i", 0.3009, 0, 0.9035]], "relaxed_in": "r²SCAN", "starting_structure": "a calculated one from the Alexandria database"}, "ground_state": {"method": "r²SCAN", "program": "our DFT code", "energy_above_hull_meV_per_atom": 100, "magnetic_order": "none"}, "notes_on_the_results": {"notes": ["Within 1.5 eV of the Fermi level the density of states, per eV and atom and averaged over about 0.1 eV, is highest (0.62) at +0.80 eV. Within 1.5 eV of the Fermi level it is lowest (0.31) at −0.15 eV."]}, "run_times": {"this_property": ["Our DFT code, r²SCAN single point with density of states, 2 runs (9 atoms, 10×10×10 k-mesh, 17×17×17 k-mesh for the density of states): 83 s to 1.7 min each on 16 vCPUs (AMD EPYC).", "Of these, the runs added for the analysis of the shells (methods run: r²SCAN) used 22 vCPU-minutes.", "Of these, the runs added for the analysis of the Fermi level (methods run: r²SCAN) used 27 vCPU-minutes.", "A calculation may also rest on runs that weren't added for it."]}}